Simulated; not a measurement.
{"formula": "Gd2Si2O7", "space_group": "P-1", "property": "refractive index and optical absorption", "method": {"name": "r²SCAN by independent particles, moved to HSE06's gap, without excitons, local fields, phonons or spin–orbit coupling", "program": "dft", "known_error": "We have no test on magnets, and in our tests on 54 other crystals with direct gaps over 1.2 eV, it missed the refractive index measured below the gap by 3% on average."}, "notes": ["In a magnet one shift for all transitions is crude, and those within an ion's own shell, which colour many such crystals, are missing. r²SCAN misplaces the f levels of Gd, so the transitions from or to them are unreliable.", "The onsets share the error of HSE06's gap. In our tests on 19 crystals other than halides to which it gave over 6 eV, HSE06 missed the measured gap, mostly an edge of absorption, by 0.65 eV on average, and was usually too narrow.", "Coordinates of k are in the reciprocal axes of the conventional cell.", "The remaining notes are on the crystal's structure and ground state.", "The gap in r²SCAN is typically 20 to 30% too narrow, by our tests.", "r²SCAN can choose the wrong magnetic order, or give one to a crystal that really has none."], "caution": "The crystal's structure or ground state is in some doubt; see the notes after the results.", "structure": {"cell": {"a": 6.679, "b": 6.713, "c": 12.137, "alpha": 94.05, "beta": 90.74, "gamma": 91.53}, "sites": [["Gd", "2i", 0.0518, 0.3267, 0.1165], ["Gd", "2i", 0.118, 0.0873, 0.3598], ["Gd", "2i", 0.3317, 0.8254, 0.1068], ["Gd", "2i", 0.3659, 0.2313, 0.6312], ["Si", "2i", 0.1476, 0.6244, 0.3839], ["Si", "2i", 0.1528, 0.151, 0.8834], ["Si", "2i", 0.3754, 0.7308, 0.5955], ["Si", "2i", 0.4883, 0.67, 0.8248], ["O", "2i", 0.0007, 0.6667, 0.0819], ["O", "2i", 0.0025, 0.9904, 0.8149], ["O", "2i", 0.0328, 0.2322, 0.5721], ["O", "2i", 0.0773, 0.419, 0.3164], ["O", "2i", 0.2276, 0.91, 0.6215], ["O", "2i", 0.2329, 0.0869, 0.0016], ["O", "2i", 0.2894, 0.7759, 0.3157], ["O", "2i", 0.2888, 0.5757, 0.493], ["O", "2i", 0.3028, 0.7101, 0.9059], ["O", "2i", 0.3431, 0.2142, 0.8127], ["O", "2i", 0.3588, 0.4867, 0.1277], ["O", "2i", 0.3784, 0.1376, 0.2093], ["O", "2i", 0.3991, 0.5801, 0.6968], ["O", "2i", 0.4168, 0.173, 0.4453]], "relaxed_in": "r²SCAN", "starting_structure": "a measured one from the Crystallography Open Database"}, "values": {"refractive_index_at_long_wavelengths": 1.77, "electronic_permittivity": 3.12, "refractive_index_at_589_nm": 1.78, "refractive_index_at_589_nm_by_polarisation": {"at 36° from c": 1.77, "at 19° from b": 1.78, "at 37° from a": 1.8}, "birefringence_at_long_wavelengths": 0.027, "birefringence_at_589_nm": 0.027, "abbe_number": 71, "onset_of_direct_absorption_at_1_per_μm_eV": 6.8, "onset_above_band_gap_eV": 0.39, "onset_of_direct_absorption_at_10_per_μm_eV": 7.39, "direct_absorption_at_589_nm_per_μm": 0, "efficiency_of_an_ideal_solar_cell_0.5_μm_thick_by_direct_absorption_percent": 0.0}, "ground_state": {"method": "r²SCAN", "program": "dft", "energy_above_hull_meV_per_atom": 0, "magnetic_order": "ferrimagnetic", "kind_of_order_is_decided_in_this_method": false}, "notes_on_the_results": {"notes": ["Every transition is moved up by 2.07 eV, which makes the least direct gap 6.50 eV, as in HSE06. The band gap in HSE06 is 6.41 eV, and without phonons nothing is absorbed between the two.", "The transition across r²SCAN's least direct gap, at the zone-boundary point k = (0, 0.5, −0.5), is forbidden or nearly so: its Kane energy 2|p|²/m is under 0.01 eV. The first transition at that point whose mean Kane energy is 1 eV or more lies 2.11 eV higher.", "The polarisations' onsets lie close together: their spread, from where one reaches 1 per μm to where all do, is 0.08 eV.", "Up to 14 eV, the mean ε₂, smoothed, has a peak of 4.3 at 11.5 eV.", "The remaining notes are on the crystal's structure and ground state.", "The magnetic order is undecided, since the lowest states are too close to rank with confidence. Its opposed Gd moments are equal, as in an antiferromagnet, and it counts as ferrimagnetic only because no symmetry relates their sites."]}, "run_times": {"this_property": ["HSE06 single point with band energies (44 atoms, 12 k-points, bands at 2 k-points, spin-polarised): 57 s on 32 vCPUs (AMD EPYC).", "r²SCAN single point with independent-particle optics, 2 runs (44 atoms, 90 k-points, spin-polarised): 3.4 min (1 k-point for the optics, 168 empty bands) and 35 min (217 empty bands) on 16 vCPUs (AMD EPYC).", "Together these used 11 vCPU-hours."]}}